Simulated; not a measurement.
{"material": "amorphous Ga₂O₃", "defect": "Ta in place of Ga", "method": "These results are calculated by density functional theory, in the hybrid HSE06 unless a key names another functional. The film is modelled by 6 periodic cells, with no surface, which were chosen from 8 for a low energy and a wide gap. First the learned potential PET-MAD-S 1.6 quenched them from the melt at about 50 K/ps, with springs to keep hot anions from pairing. r²SCAN then aged each by keeping whichever of over 100 local disturbances lowered it, and r²SCAN+rVV10 relaxed it to zero stress. Plain r²SCAN then relaxed its atoms once more. Each site is a random Ga atom of a cell. The film only relaxes about the defect, and isn't melted or annealed with it, so an impurity that was there during growth may be bonded otherwise. Our plane-wave PAW DFT code relaxed each charge at fixed volume and spin, first in r²SCAN (500 eV) from distorted starts and from the neighbouring charges' structures, and then in HSE06 (450 eV) from the best of those, at the k-point (¼, ¼, ¼), with Γ too for the band edges. Spin–orbit coupling and zero-point motion are left out. Charged cells have Kumagai and Oba's correction, and vertical levels that of Gake et al., both in our own code, with the film's dielectric constants from perturbation theory in r²SCAN, at Γ in one to three of its cells.", "known_error": "In our tests, mostly on vacancies, H and main-group guests in oxides and nitrides, a site's thermodynamic level in HSE06 moved by 0.05 eV in VASP at the same structures (root mean square), by 0.2 in a cell four times as large, and by 0.2 with 60% more starts, which moved a mean of six sites by 0.1. Most hardly moved, and a few by 1 eV or more. Those starts moved HSE06's vertical levels by 0.4 eV, and formation energies in both HSE06 and r²SCAN by 0.2, apart from two sites in Si₃N₄. Where we compared them, HSE06's gaps of such cells lay from about 1.5 eV under measured ones (SiO₂ and AlN) to about 1 over (Nb₂O₅), so whether a level near an edge is in a real film's gap isn't settled.", "check_against_measurements": "In HSE06, eleven vertical levels in amorphous oxides were 0.9 eV from measured absorption, photoemission and detrapping energies (root mean square), which misses our bar of 0.6, though an absorption also has the attraction that these leave out. The error in a change was 1.2 eV, against 2.1 for predicting none. HSE06's thermodynamic levels in two silicate glasses failed against redox potentials in melts: under 80% of pairs were in order, and changes were worse than predicting none. A melt compensates each charge and these cells don't, and the errors follow the defect's charge, by about 1 eV for each unit.", "definitions": "A level is the Fermi level at which two relaxed charges are equal in energy, whatever barrier lies between them. A vertical level keeps the atoms of its first charge, and has no attraction between electron and hole. Each method's edges are its own highest filled and lowest empty levels of the same cell with nothing added. They can be tail states, and they and the film's own traps can lie on the miscoordinated atoms that a fast quench leaves. U is the level at which a charge gains an electron less that at which it loses one. It is given only at sites where every carrier is on or beside the defect, and the spin on the Ta changes in both steps with no bond between anions made or broken, so its mean needn't be the difference of the mean levels. A carrier counts as spread if under about half of it lies in a sphere of 15 atoms' volume. So small a cell can't hold a shallow, hydrogen-like state. A state with no unpaired electron is spin-restricted. Each method has its own state of each charge, which is the lowest that it found, except that one with a spread carrier has to be 0.7 eV lower to count, and one with a carrier trapped elsewhere 0.5 eV. Charges that weren't tried can be lower, as the film itself can trap further carriers. A bond is any contact within 0.45 Å of the covalent radii's sum that no third atom bridges at over 80°. Formation energies have the Fermi level at the method's own valence edge, and exchange atoms with bcc Ta and α-Ga. They leave out what the glass itself gained, where undoing the defect shows a gain. If the Ta held all the change, its formal valence would be the charge plus 3. An atom's spin or share is that in its Voronoi cell.", "charges_tried": ["+2", "+1", "0", "−1"], "site": "2 of 6", "place_angstrom": [5.76, 6.94, 7.0], "bonds_of_the_Ga_that_was_there_in_r2scan": "O at 1.90, O at 1.91, O at 1.92, O at 1.94, O at 1.99 Å", "the_host_cells_atoms_by_number_of_bonds_in_r2scan": {"Ga": {"4": 19, "5": 19, "6": 4}, "O": {"2": 2, "3": 53, "4": 8}}, "structure_before_relaxing_made_from_the_r2scan_host": {"lattice_angstrom": [[10.772, 0.074, 0.26], [0.074, 10.744, 0.221], [0.26, 0.223, 10.659]], "positions_angstrom": {"Ga1": [8.66, 9.15, 8.93], "Ga2": [5.09, 0.14, 0.2], "Ga3": [2.61, 4.61, 4.23], "Ga4": [6.27, 3.37, 10.54], "Ga5": [1.39, 2.46, 10.1], "Ga6": [2.58, 6.67, 6.36], "Ga7": [7.23, 2.0, 4.93], "Ga8": [5.84, 1.56, 8.2], "Ga9": [10.03, 5.46, 1.34], "Ga10": [8.7, 2.37, 1.81], "Ga11": [0.92, 3.1, 2.36], "Ga12": [4.63, 1.23, 5.63], "Ga13": [4.9, 5.85, 9.79], "Ga14": [5.24, 5.26, 2.27], "Ga15": [0.95, 8.96, 5.02], "Ga16": [7.4, 4.46, 7.57], "Ga17": [3.65, 9.39, 5.98], "Ga18": [5.61, 9.08, 8.8], "Ga19": [10.11, 10.98, 7.26], "Ga20": [9.74, 5.95, 9.29], "Ga21": [10.93, 10.79, 10.36], "Ga22": [0.41, 8.39, 1.91], "Ga23": [4.31, 2.28, 2.69], "Ga24": [1.49, 1.57, 4.85], "Ga25": [3.27, 7.55, 3.47], "Ga26": [2.95, 7.79, 0.25], "Ga27": [2.09, 5.26, 9.38], "Ga28": [6.81, 7.63, 3.38], "Ga29": [5.12, 10.07, 3.13], "Ga30": [4.14, 4.08, 7.22], "Ga31": [7.16, 9.95, 5.97], "Ga32": [2.99, 10.2, 9.19], "Ga33": [10.86, 6.23, 4.3], "Ga34": [8.72, 1.88, 9.46], "Ga35": [8.7, 7.21, 5.88], "Ga36": [10.79, 3.38, 7.6], "Ga37": [7.86, 4.56, 4.27], "Ga38": [0.92, 8.17, 8.23], "Ga39": [8.25, 9.91, 1.34], "Ga40": [9.87, 0.3, 3.76], "Ga41": [7.17, 7.0, 0.48], "O42": [4.91, 7.31, 8.68], "O43": [9.12, 5.75, 4.71], "O44": [6.49, 4.9, 9.56], "O45": [9.9, 7.72, 8.8], "O46": [0.0, 9.32, 3.41], "O47": [5.4, 2.18, 4.23], "O48": [10.19, 9.26, 0.9], "O49": [7.25, 8.33, 9.73], "O50": [1.88, 8.6, 6.65], "O51": [7.67, 6.41, 7.15], "O52": [7.63, 8.35, 4.84], "O53": [10.49, 6.78, 2.52], "O54": [9.76, 1.83, 7.86], "O55": [1.87, 6.68, 4.57], "O56": [4.22, 7.48, 5.95], "O57": [7.63, 2.39, 0.34], "O58": [6.4, 0.94, 6.41], "O59": [3.78, 5.7, 3.22], "O60": [2.92, 0.62, 5.48], "O61": [0.81, 2.96, 5.79], "O62": [2.79, 2.83, 3.59], "O63": [4.08, 10.0, 7.77], "O64": [4.41, 2.29, 7.21], "O65": [3.24, 6.23, 10.67], "O66": [2.99, 4.82, 6.01], "O67": [8.68, 9.83, 7.24], "O68": [0.93, 4.59, 3.46], "O69": [6.25, 10.74, 9.34], "O70": [5.49, 6.38, 0.83], "O71": [2.75, 9.14, 4.31], "O72": [7.65, 3.6, 5.84], "O73": [6.44, 10.37, 1.71], "O74": [6.34, 8.75, 7.12], "O75": [7.81, 8.09, 1.88], "O76": [0.24, 10.02, 8.37], "O77": [5.3, 10.18, 4.97], "O78": [8.8, 10.69, 10.13], "O79": [8.27, 0.46, 4.75], "O80": [1.9, 0.68, 9.81], "O81": [10.39, 1.86, 10.51], "O82": [0.31, 10.75, 5.48], "O83": [5.05, 8.21, 3.03], "O84": [5.1, 2.04, 10.06], "O85": [1.62, 6.39, 7.92], "O86": [5.66, 5.04, 6.9], "O87": [9.98, 3.72, 1.88], "O88": [4.32, 9.54, 10.5], "O89": [10.46, 7.62, 5.7], "O90": [0.43, 1.56, 3.26], "O91": [6.69, 5.75, 3.37], "O92": [9.4, 4.57, 8.15], "O93": [3.77, 4.57, 8.93], "O94": [4.09, 0.6, 1.95], "O95": [7.28, 2.7, 8.48], "O96": [0.46, 5.71, 10.17], "O97": [2.0, 8.68, 9.66], "O98": [8.96, 0.56, 2.13], "O99": [8.76, 5.98, 10.94], "O100": [7.85, 2.97, 3.35], "O101": [5.19, 3.55, 1.62], "O102": [2.24, 8.05, 1.91], "O103": [1.3, 3.58, 8.66], "O104": [1.89, 3.05, 0.83], "Ta105": [5.76, 6.94, 7.0]}}, "gap_in_hse06_ev": 3.72, "gap_in_r2scan_ev": 2.51, "levels": [{"charges": "+2/+1", "above_valence_edge_in_hse06_ev": 3.98, "below_conduction_edge_in_hse06_ev": -0.26, "notes_on_hse06": ["Here it lies above the conduction edge, so charge +1 is at best metastable."]}, {"charges": "+1/0", "above_valence_edge_in_hse06_ev": 3.41, "below_conduction_edge_in_hse06_ev": 0.31}, {"charges": "0/−1", "above_valence_edge_in_hse06_ev": 4.72, "below_conduction_edge_in_hse06_ev": -1.0, "notes_on_hse06": ["Here it lies above the conduction edge, so charge −1 is at best metastable."]}, {"charges": "+2/0", "above_valence_edge_in_hse06_ev": 3.7, "below_conduction_edge_in_hse06_ev": 0.02, "above_valence_edge_in_r2scan_ev": 2.8}], "vertical_levels": [{"from_charge": "+1", "to_charge": "+2", "above_valence_edge_in_hse06_ev": 2.97, "below_conduction_edge_in_hse06_ev": 0.75}, {"from_charge": "0", "to_charge": "+1", "above_valence_edge_in_hse06_ev": 1.5, "below_conduction_edge_in_hse06_ev": 2.22}, {"from_charge": "−1", "to_charge": "0", "above_valence_edge_in_hse06_ev": 3.75, "below_conduction_edge_in_hse06_ev": -0.03, "notes_on_hse06": ["Here it lies within the conduction band."]}], "u_by_charge_in_hse06_ev": {"+1": -0.57, "0": 1.31}, "states_in_hse06": [{"charge": "+2", "unpaired_electrons": 0, "lowest_of_the_charges_tried_at_fermi_levels": "below 3.70 eV", "formation_energy_in_r2scan_ev": -6.29, "correction_included_in_hse06_ev": 0.93, "bonds_of_the_added_Ta": "O at 1.92, O at 1.92, O at 1.93, O at 1.95, O at 2.04, O at 2.26 Å", "unpaired_electrons_tried_in_either_method": [0], "starts": {"HSE06": 1, "r²SCAN": 6}, "largest_force_ev_per_angstrom": 0.017, "relaxed_positions_of_atoms_that_moved_over_0.15_angstrom": {"Ga17": [3.55, 9.52, 5.97], "Ga18": [5.62, 9.11, 8.95], "Ga31": [7.15, 10.09, 6.1], "Ga35": [8.77, 7.06, 5.91], "O42": [5.11, 7.26, 8.56], "O52": [7.18, 7.84, 5.15], "O74": [6.39, 8.85, 7.25], "Ta105": [5.86, 7.03, 6.79]}}, {"charge": "+1", "unpaired_electrons": 1, "carriers": "on or beside the defect", "correction_included_in_hse06_ev": 0.32, "bonds_of_the_added_Ta": "O at 1.94, O at 1.98, O at 2.00, O at 2.01, O at 2.05, O at 2.36 Å", "atoms_with_most_spin": [{"atom": "Ta105", "spin": 0.5}], "other_minima": [{"uncorrected_energy_over_this_in_hse06_ev": -0.21, "unpaired_electrons": 1, "carriers": "some spread over the cell"}], "unpaired_electrons_tried_in_either_method": [1], "starts": {"HSE06": 2, "r²SCAN": 9}, "largest_force_ev_per_angstrom": 0.027, "relaxed_positions_of_atoms_that_moved_over_0.15_angstrom": {"O42": [4.95, 7.26, 8.51], "O52": [7.31, 8.03, 5.1], "Ta105": [5.93, 7.02, 6.72]}}, {"charge": "0", "unpaired_electrons": 0, "carriers": "on or beside the defect", "lowest_of_the_charges_tried_at_fermi_levels": "above 3.70 eV", "formation_energy_in_r2scan_ev": -0.69, "bonds_of_the_added_Ta": "O at 1.91, O at 1.95, O at 1.98, O at 1.98, O at 2.02, Ga at 2.70 Å", "other_minima": [{"uncorrected_energy_over_this_in_hse06_ev": 0.7, "unpaired_electrons": 2, "carriers": "some away from the defect"}], "unpaired_electrons_tried_in_either_method": [0, 2], "starts": {"HSE06": 2, "r²SCAN": 13}, "largest_force_ev_per_angstrom": 0.026, "relaxed_positions_of_atoms_that_moved_over_0.15_angstrom": {"Ga6": [2.42, 6.66, 6.35], "Ga28": [6.32, 7.36, 4.21], "Ga35": [8.73, 7.28, 5.74], "Ga41": [7.17, 7.11, 0.62], "O52": [7.81, 8.57, 4.78], "O56": [4.08, 7.49, 6.04], "O79": [8.37, 0.57, 4.85], "O91": [6.75, 5.7, 3.2], "Ta105": [5.8, 6.89, 6.82]}}, {"charge": "−1", "unpaired_electrons": 1, "carriers": "on or beside the defect", "correction_included_in_hse06_ev": 0.0, "bonds_of_the_added_Ta": "O at 1.99, O at 2.01, O at 2.02, O at 2.04, O at 2.10, Ga at 2.66 Å", "atoms_with_most_spin": [{"atom": "Ta105", "spin": 0.69}], "other_minima": [{"uncorrected_energy_over_this_in_hse06_ev": -0.16, "unpaired_electrons": 1, "carriers": "some spread over the cell"}], "unpaired_electrons_tried_in_either_method": [1, 3], "starts": {"HSE06": 2, "r²SCAN": 15}, "largest_force_ev_per_angstrom": 0.041, "relaxed_positions_of_atoms_that_moved_over_0.15_angstrom": {"Ga16": [7.52, 4.34, 7.51], "Ga28": [6.33, 7.32, 4.19], "Ga35": [8.68, 7.25, 5.73], "Ga41": [7.14, 7.1, 0.64], "O52": [7.81, 8.58, 4.76], "O56": [4.08, 7.55, 6.0], "O86": [5.74, 4.86, 7.01], "O91": [6.78, 5.67, 3.09], "Ta105": [5.78, 6.86, 6.76]}}]}